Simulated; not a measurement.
{"formula": "V6NiAs", "space_group": "Pm-3", "property": "magnetic ground state among collinear orders", "method": {"name": "r²SCAN", "program": "dft", "known_error": "On metals of V to Ni other than oxides and halides in our tests, it told rightly whether a magnet has a net moment or is an antiferromagnet in 82 of 96, made strong magnets' net moments 14% too large on average, and gave moments to 13 of 22 that have no magnetic order. Its competing phases and elements may have used any of our builds. Put on one zero, their energies agreed within 0.13 meV per atom in nine of ten, but about one magnetic run in fifty ended in another state."}, "notes": ["The moments are spins alone, and a site's is that within a sphere whose radius is about 0.4 of its atom's shortest bond.", "The polarisation is averaged over about 0.1 eV.", "Moments that are too large can reverse the polarisation's sign, as they do in iron.", "In our tests r²SCAN made most magnetic metals' net moments too large, a few by over half. A weak moment can be several times too large, and even a large one may not be real."], "caution": "Some of these results are doubtful; see the notes after them.", "values": {"magnetic_order": "ferromagnetic", "kind_of_order_is_decided_in_this_method": true, "net_moment_μB_per_formula_unit": 3.27, "magnetisation_T": 0.37, "site_moments_μB": {"V": 0.35, "Ni": 0.49}, "spin_polarisation_at_fermi_level_percent": 10, "list_of_orders": [{"order": "parallel spins", "energy_meV_per_magnetic_atom": 0}, {"order": "spins opposed in 1/3 of the V–V pairs at 2.31 Å and 2/3 at 2.38 Å (0.1 μB on Ni)", "energy_meV_per_magnetic_atom": 12.5}, {"order": "spins opposed in 1/3 of the V–V pairs at 2.31 Å, 2/3 at 2.38 Å and 1/6 of the Ni–V pairs at 2.61 Å (0.4 μB on Ni)", "energy_meV_per_magnetic_atom": 13.5}, {"order": "spins opposed in all of the V–V pairs at 2.31 Å and none at 2.38 Å (0.2 μB on V and no moment on Ni)", "energy_meV_per_magnetic_atom": 17.9}]}, "structure": {"cell": {"a": 4.686}, "sites": [["V", "6f", 0.2463, 0, 0.5], ["Ni", "1a", 0, 0, 0], ["As", "1b", 0.5, 0.5, 0.5]], "relaxed_in": "r²SCAN", "starting_structure": "a calculated one from the Open Quantum Materials Database"}, "ground_state": {"method": "r²SCAN", "program": "dft", "energy_above_hull_meV_per_atom": 50}, "notes_on_the_results": {"notes": ["By their coarse meshes of k-points, the list's energies can be several meV off.", "DFT often gives a metal weak moments that the real one lacks, so this one's may not be real.", "This is the lowest state found from 11 collinear starts. The list's distances and energies, per V or Ni atom, are from rougher runs with fewer k-points, on the structure relaxed from parallel spins. With the two compared states relaxed and with the full k-points, the best other state lies 12.4 meV per V or Ni atom higher. The list leaves out further states, from +16.5 up."]}}